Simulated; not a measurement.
{"formula": "NaLaGa4S8", "space_group": "Fddd", "property": "band gap", "method": {"name": "HSE06, without phonons or spin–orbit coupling, but for the values that name the coupling", "program": "dft", "known_error": "In our tests on 150 semiconductors to which it gave 1 to 4 eV, HSE06 missed the measured gap by 0.3 eV on average, and was up to about 1 eV too narrow in ionic ones."}, "structure": {"origin_choice": 2, "cell": {"a": 12.205, "b": 20.365, "c": 20.518}, "sites": [["Na", "16g", 0.125, 0.125, 0.3719], ["La", "8a", 0.125, 0.125, 0.125], ["La", "8b", 0.125, 0.125, 0.625], ["Ga", "32h", 0.0855, 0.3047, 0.2501], ["Ga", "32h", 0.1244, 0.2612, 0.7522], ["S", "32h", 0.0034, 0.3438, 0.4974], ["S", "32h", 0.0022, 0.0016, 0.0838], ["S", "32h", 0.0042, 0.0019, 0.5834], ["S", "32h", 0.0149, 0.0802, 0.751]], "relaxed_in": "r²SCAN", "starting_structure": "a calculated one from the Materials Project"}, "values": {"band_gap_eV": 3.22, "gap_type": "direct", "valence_top_at": "Γ", "conduction_bottom_at": "Γ", "least_direct_gap_eV": 3.22, "band_gap_with_spin_orbit_eV": 3.22}, "ground_state": {"method": "r²SCAN", "program": "dft", "energy_above_hull_meV_per_atom": 0, "band_gap_eV": 2.57, "magnetic_order": "none"}, "notes_on_the_results": {"notes": ["Spin–orbit coupling doesn't change the gap in r²SCAN on this structure, and so is taken not to change HSE06's."]}, "run_times": {"this_property": ["HSE06 single point with band energies (56 atoms, 4 k-points, bands at 3 k-points): 43 s on 32 vCPUs (AMD EPYC).", "r²SCAN+SOC single point with band energies (56 atoms, 2×2×2 k-mesh, with a search for the band edges over many further k-points): 61 s on 16 vCPUs (AMD EPYC).", "Together these used 39 vCPU-minutes.", "Of these, the runs added for a study of the band edges with spin–orbit coupling (methods run: r²SCAN+SOC) used 16 vCPU-minutes.", "A calculation may also rest on runs that weren't added for it."]}}